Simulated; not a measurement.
{"formula": "SrHgAl2Br8", "space_group": "R-3", "property": "relaxed structure and formation energy", "method": {"name": "r²SCAN+rVV10", "program": "our DFT code"}, "notes": ["The values with spin–orbit coupling rest on a further run, with no atom moved. All the others leave it out. In our tests on six compounds, our DFT code and VASP differed by 0.01 eV per atom on average in the coupling's effect on the formation energy.", "The hull is built from a list of measured and predicted phases of these elements, in the same method. Most of those were relaxed by a learned potential and then loosely by DFT, which in a few left the potential's cell as it was.", "A label such as Br1 counts that element's sites, in the structure's order.", "Our list of phases has no other structure of this formula, so none was compared.", "The gap of a halide in r²SCAN+rVV10 is typically 25 to 35% too narrow, by our tests."], "caution": "Some of these results are doubtful; see the notes after them.", "values": {"formation_energy_eV_per_atom": -1.394, "energy_above_hull_meV_per_atom": 66, "cohesive_energy_eV_per_atom": 3.23, "band_gap_eV": 3.43, "gap_is_direct": false, "least_direct_gap_eV": 3.62, "density_g_per_cm3": 4.12, "volume_Å3_per_atom": 32.99, "magnetic_order": "none", "formation_energy_with_spin_orbit_eV_per_atom": -1.383, "band_gap_with_spin_orbit_eV": 3.44, "least_direct_gap_with_spin_orbit_eV": 3.63, "dimensions_of_bonding": 3, "is_polar": false, "nearest_neighbours_Å": {"Al–Br": 2.24, "Sr–Br": 3.06, "Hg–Br": 3.8}, "neighbours": {"Sr": "6 Br at 3.06 Å [SrBr₆ octahedron]", "Hg": "12 Br (6 at 3.80 and 6 at 3.96 Å) [HgBr₁₂ cuboctahedron]", "Al": "4 Br (1 at 2.24 and 3 at 2.34 Å) [AlBr₄ tetrahedron]", "Br1": "1 Al at 2.24 Å and 3 Hg at 3.96 Å", "Br2": "1 Al at 2.34 Å, 1 Sr at 3.06 Å and 1 Hg at 3.80 Å"}, "lowest_mixture_of_other_formulas": [{"formula": "SrAl2Br8", "space_group": "P2/c", "share_of_atoms": 0.917, "formation_energy_eV_per_atom": -1.593, "structure_is_by_analogy": true}, {"formula": "Hg", "share_of_atoms": 0.083}], "energy_above_that_mixture_meV_per_atom": 66}, "structure": {"cell": {"a": 6.864, "c": 29.109}, "sites": [["Sr", "3a", 0, 0, 0], ["Hg", "3b", 0, 0, 0.5], ["Al", "6c", 0, 0, 0.2431], ["Br", "6c", 0, 0, 0.1661], ["Br", "18f", 0.0023, 0.3669, 0.9397]], "relaxed_in": "r²SCAN+rVV10", "before_relaxation": {"source": "a calculated one from the Alexandria database", "space_group": "R-3", "cell": {"a": 7.048, "c": 35.424}, "sites": [["Sr", "3a", 0, 0, 0], ["Hg", "3b", 0, 0, 0.5], ["Al", "6c", 0, 0, 0.2578], ["Br", "6c", 0, 0, 0.1942], ["Br", "18f", 0.0117, 0.3642, 0.9488]]}}, "notes_on_the_results": {"notes": ["DFT reaches this structure both by itself and after a learned potential has taken the relaxation's first steps. No distortion of lower symmetry was looked for, except any that an order of spins or orbitals brings, so the crystal may be unstable against one.", "The crystal's relaxation moved far from the starting structure.", "Through its 6 Br, Sr shares corners with 6 Hg and 6 Al. Through its 12 Br, Hg shares edges with 6 Hg and 6 Al, and corners with 6 Sr. Through its 4 Br, Al shares edges with 3 Hg, and corners with 3 Sr.", "The crystal's strongest bonds, judged by their lengths, formed layers before its relaxation, and now form a three-dimensional network. A bond that joins them, Hg–Br, has shortened from 4.71 to 3.80 Å.", "The formation energy is relative to fcc Sr (ferromagnetic in r²SCAN+rVV10, unlike the real metal; the moments lower that metal by about 8 meV per Sr atom), solid Hg, fcc Al and solid Br₂.", "No moments survive from a start with parallel spins.", "The band gap is indirect, from the zone-boundary point k = (0.5, 0, 0.5) to Γ. The least direct gap lies at the zone-boundary point k = (0, 0.5, 1). Here k is in the reciprocal axes of the conventional cell."], "on_the_method": {"known_error": "On compounds with a large volume per atom in our tests, it missed measured formation enthalpies by 0.06 eV per atom and volumes by 1.7% on average. Its competing phases and elements may have used any of our builds. Put on one zero, their energies agreed within 0.13 meV per atom in nine of ten, but about one magnetic run in fifty ended in another state."}}, "run_times": {"relaxation_and_ground_state": ["The learned potential PET-MAD, first guess at the structure, which DFT may not use (12 atoms): 13 s on 4 vCPUs (AMD EPYC).", "Our DFT code, r²SCAN+rVV10 single point, 3 runs (12 atoms, 25 k-points): from 12 s to 23 s (spin-polarised) on 4 vCPUs (Intel Xeon), summing to 52 s.", "Our DFT code, r²SCAN+rVV10 relaxation, 3 runs (12 atoms): from 7 s (25 k-points, 2 steps) to 10 s (25 k-points, 8 steps) on 16 vCPUs (Intel Xeon), summing to 24 s.", "Our DFT code, r²SCAN+rVV10 relaxation (12 atoms, 16 k-points, 8 steps): 30 s on 4 vCPUs (Intel Xeon).", "Our DFT code, r²SCAN+rVV10 single point with band energies, 2 runs (12 atoms, 25 k-points): 12 s (bands at 51 k-points) and 13 s (bands at 47 k-points) on 16 vCPUs (Intel Xeon).", "Our DFT code, r²SCAN+rVV10+SOC single point with band energies (12 atoms, 25 k-points, bands at 9 k-points): 14 s on 16 vCPUs (Intel Xeon).", "Together these used 23 vCPU-minutes."]}}